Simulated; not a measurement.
{"formula": "Fe3O2F2", "space_group": "Pmma", "property": "relaxed structure and formation energy", "method": {"name": "r²SCAN+U (U = 2.5 eV on Fe)", "program": "dft", "known_error": "On oxides and halides with a U in our tests, it missed measured formation enthalpies by 0.03 eV per atom and volumes by 1% on average. Its competing phases and elements may have used any of our builds. Put on one zero, their energies agreed within 0.13 meV per atom in nine of ten, but about one magnetic run in fifty ended in another state."}, "notes": ["A learned potential took the relaxation's first steps, and DFT finished it. No distortion of lower symmetry was looked for, except any that an order of spins or orbitals brings, so the crystal may be unstable against one.", "The hull is built from a list of measured and predicted phases of these elements, in the same method. Most of those were relaxed by a learned potential and then loosely by DFT, which in a few left the potential's cell as it was.", "The energies of the metals with a U, and of O₂, F₂ and Cl₂, each have a shift that is fitted to measured formation enthalpies.", "In our tests on fluorides of Cr and Co, the method favoured the metal's higher valence by about 0.2 eV per metal atom, which bears on the energy above the hull.", "A label such as Fe1 counts that element's sites, in the structure's order.", "The formation energy is relative to Fe's fitted energy, O₂'s fitted energy and F₂'s fitted energy.", "In our tests on oxides, the gap in r²SCAN with a U missed measured ones by 0.5 eV on average, and was about as often too wide as too narrow.", "r²SCAN+U can choose the wrong magnetic order, or give one to a crystal that really has none."], "caution": "Some of these results are doubtful; see the notes after them.", "structure": {"cell": {"a": 6.291, "b": 3.193, "c": 8.355}, "sites": [["Fe", "2a", 0, 0, 0], ["Fe", "2e", 0.25, 0, 0.3183], ["Fe", "2f", 0.25, 0.5, 0.7296], ["O", "4i", 0.0349, 0, 0.7683], ["F", "2f", 0.25, 0.5, 0.0172], ["F", "2f", 0.25, 0.5, 0.4783]], "relaxed_in": "r²SCAN+U (U = 2.5 eV on Fe)", "before_relaxation": {"source": "a calculated one from the Materials Project", "space_group": "Pmma", "cell": {"a": 6.399, "b": 3.222, "c": 8.595}, "sites": [["Fe", "2a", 0, 0, 0], ["Fe", "2e", 0.25, 0, 0.3192], ["Fe", "2f", 0.25, 0.5, 0.7233], ["O", "4i", 0.033, 0, 0.7705], ["F", "2f", 0.25, 0.5, 0.0116], ["F", "2f", 0.25, 0.5, 0.4806]]}}, "values": {"formation_energy_eV_per_atom": -1.855, "energy_above_hull_meV_per_atom": 57, "band_gap_eV": 1.2, "gap_is_direct": false, "least_direct_gap_eV": 1.5, "density_g_per_cm3": 4.7, "volume_Å3_per_atom": 11.99, "magnetic_order": "ferrimagnetic", "kind_of_order_is_decided_in_this_method": true, "net_moment_μB_per_formula_unit": 0.0, "dimensions_of_bonding": 3, "is_polar": false, "nearest_neighbours_Å": {"Fe–O": 1.93, "Fe–F": 2.08}, "neighbours": {"Fe1": "2 O at 1.95 Å (180° apart) and 4 F at 2.25 Å [FeO₂F₄ octahedron, uneven bonds]", "Fe2": "2 O at 1.93 Å and 2 F at 2.08 Å [FeO₂F₂ tetrahedron, angles 100 to 136°]", "Fe3": "2 F at 2.10 and 2.40 Å and 4 O at 2.12 Å [FeF₂O₄ octahedron, uneven bonds, angles 79 to 99°]", "O": "4 Fe (1 at 1.93, 1 at 1.95 and 2 at 2.12 Å)", "F1": "5 Fe (4 at 2.25 and 1 at 2.40 Å)", "F2": "3 Fe (2 at 2.08 and 1 at 2.10 Å)"}, "shortest_distances_of_other_pairs_Å": {"Fe–Fe": 3.09}, "lowest_mixture_of_other_formulas": [{"formula": "Fe3O4", "space_group": "Imma", "share_of_atoms": 0.5, "formation_energy_eV_per_atom": -1.65, "structure_is_from": "the Materials Project"}, {"formula": "FeF2", "space_group": "P4_2/mnm", "share_of_atoms": 0.429, "formation_energy_eV_per_atom": -2.537, "structure_is_from": "the Materials Project"}, {"formula": "Fe", "share_of_atoms": 0.071}], "energy_above_that_mixture_meV_per_atom": 57}, "notes_on_the_results": {"notes": ["Through its 2 O and 4 F, Fe1 shares edges with 8 Fe, and corners with 6 Fe (Fe–O/F–Fe 106 to 173°). Through its 2 O and 2 F, Fe2 shares corners with 10 Fe (Fe–O/F–Fe 100 to 130°). Through its 4 O and 2 F, Fe3 shares edges with 6 Fe, and corners with 6 Fe (Fe–O/F–Fe 122 to 130°).", "Another structure of this formula, one from the Materials Project in space group P2_1/c, lies 12 meV per atom below the crystal. That structure has a formation energy of −1.867 eV per atom and 12.0 Å³ per atom, and is listed with 14 atoms in its primitive cell. On its own mesh of k-points, that structure's gap is 1.7 eV in r²SCAN+U (a full calculation may find another magnetic order, and a gap that differs by about 1 eV).", "The lowest calculated mixture of competing phases rests on the fitted energy of Fe, with which that metal's compounds are usually off by 0.1 eV for each of its atoms, and seldom by over 0.3. Alloys and other metal-rich compounds of Fe are left out in r²SCAN+U, and one of them might lower the mixture.", "In its magnetic order, a distortion strains the crystal by up to 0.3% and shifts atoms by up to 0.02 Å, which is averaged out in the structure that is given.", "Occupations of the d shells' natural orbitals, out of 1 for each spin, with U = 2.5 eV on Fe: Fe1, majority 1.00 × 4, 0.97 and minority 0.99, 0.16, 0.06, 0.05, 0.04; Fe2, majority 1.00 × 2, 0.99 × 2, 0.98 and minority 0.99, 0.12, 0.09, 0.06, 0.05; Fe3, majority 1.00 × 3, 0.99 × 2 and minority 0.99, 0.13, 0.07, 0.04, 0.03.", "The electrons with a U may settle in several states, and this is the lowest that a search found in this cell.", "The band gap runs from the top of the valence bands at the zone-boundary point k = (0.5, 0, 0) in the spin of the positive moments to the bottom of the conduction bands at Γ in the other. The least direct gap within one spin lies at Γ. Here k is in the reciprocal axes of the conventional cell."]}, "run_times": {"relaxation_and_ground_state": ["The learned potential PET-OMat, first guess at the structure, which DFT may not use (14 atoms): 14 s on 4 vCPUs (AMD EPYC).", "r²SCAN+U single point, 18 runs (14 atoms): from 9 s (120 k-points, light settings) to 29 s (120 k-points, spin-polarised, light settings) on 4 vCPUs (AMD EPYC), summing to 5.6 min.", "r²SCAN+U single point, 29 runs (spin-polarised): from 9 s (14 atoms, 120 k-points, light settings) to 46 s (28 atoms, 120 k-points) on 16 vCPUs (AMD EPYC), summing to 8.0 min.", "r²SCAN+U search for the lowest filling of the orbitals, 2 runs (14 atoms, spin-polarised, light settings): 20 s (18 k-points) and 4.4 min (20 k-points) on 4 vCPUs (AMD EPYC).", "r²SCAN+U relaxation, 4 runs (spin-polarised): from 12 s (14 atoms, 60 k-points, 5 steps) to 41 s (28 atoms, 36 k-points, 6 steps) on 16 vCPUs (AMD EPYC), summing to 1.7 min.", "r²SCAN+U single point (14 atoms, 60 k-points, spin-polarised): 57 s on 4 vCPUs (AMD EPYC).", "r²SCAN+U single point with band energies, 2 runs (14 atoms, 240 k-points, spin-polarised): 16 s (bands at 25 k-points) and 21 s (bands at 125 k-points) on 16 vCPUs (AMD EPYC).", "Together these used 3.5 vCPU-hours."]}}